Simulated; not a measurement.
{"formula": "In2O3", "crystal": "In2O3", "space_group": "Ia-3", "property": "how much a point defect lowers the lattice thermal conductivity", "of": {"defect": "B on In's site", "site": "24d (0.2838, 0, 0.25)", "charge": 0, "unpaired_electrons": 0, "guest's_distance_from_that_site_in_r²SCAN_Å": 1.03, "masses_amu": {"B": 10.8, "In": 114.8}, "1e20_per_cm3_as_percent_of_the_atoms": 0.13}, "series": ["Defects on In's site in In2O3, at a charge of 0, as scatterers of heat", "B on In's site in In2O3, at each charge, as a scatterer of heat", "B on In's site in different crystals, at a charge of 0, as a scatterer of heat"], "method": {"programs": "VASP 6.6.1 for the forces, phono3py 4.13 for three-phonon scattering and the Boltzmann equation, FourPhonon 1.3 for four-phonon scattering, and our own scripts for the sum over the three lowest branches, isotope scattering (by Tamura's formula), relaxations, force constants and T-matrix", "steps": ["The defect's spin and starting structure were taken from a separate search of ours in VASP, among several structures. By that search's energies in r²SCAN, set against HSE06's band edges, this is its stable charge for Fermi levels from 1.08 to 2.61 eV above the valence-band top, in a gap of 2.61 eV.", "It was relaxed in r²SCAN in supercells of 80 and 160 sites, and from r²SCAN's structure in HSE06 and in PBEsol in 80, each at that method's own lattice constants. Its distances and stretching constants are given for the large supercell in r²SCAN, and for the small one in the other two.", "In each of those, force constants were calculated for the guest and its first neighbours, and for any far-moved or spin-bearing atoms and their neighbours, by moves of ±0.02 Å, with symmetry used for equivalent atoms. In r²SCAN's small supercell that was done for the nearest 19 atoms, out to about the second neighbours, and every method takes the outer ones' part from there. HSE06 and PBEsol take the change from the small supercell to the large one from r²SCAN. Further out, to about 9 Å, the change in the force constants comes from the defect's strain and the pure crystal's third-order constants.", "Each phonon's rate of scattering is the T-matrix's, which holds to all orders for one defect in an endless crystal (after Mingo and others, 2010). It's averaged over the defect's orientations, multiplied by the concentration, and added to the phonon's other rates. A rate that is given for a frequency is a weighted mean over the phonons within about 12% of it, each scaled to it as the fourth power (or within about 20% and as the square, for the pure crystal's). So near a sharp resonance it can be far from the rate at that very frequency. Mass and bonds interfere, so their separate parts don't add up to the whole. A resonance here is a frequency at which one scattering channel's phase shift rises through an odd multiple of π/2, where that channel scatters as strongly as it can. It may be sharp or very broad, and is counted only if the shift goes on by at least 0.1π before it falls back. The shifts are found with the crystal's spectrum smoothed over about 0.2% of its highest frequency, so a resonance that needs a sharper feature of that spectrum, such as a flat band's edge, isn't counted. In 200 tests on coarser grids of frequencies and wavevectors, 96% gave the same result within 3%. In the others the lowest resonance moved by up to 60%, or was found on only one grid.", "The pure crystal was relaxed in each method, at 0 K and with no thermal expansion. HSE06's was relaxed in r²SCAN with the hybrid's change in the forces and stress added, as found in a supercell of 80 atoms.", "Its harmonic force constants come from moving each atom by ±0.02 Å, in r²SCAN in a supercell of 160 atoms. HSE06's and PBEsol's are those, plus the method's own difference from r²SCAN in 80 atoms. Each supercell has one k-point, away from Γ, and a cutoff of 420 eV. The dipoles' long-range part has VASP's Born charges in PBEsol, and the electronic permittivity in r²SCAN from our DFT code. It's multiplied by 1.06 in HSE06 and 0.88 in PBEsol, as fitted to their distant force constants.", "Its third- and fourth-order constants were fitted to the forces in small, randomly shaken supercells, in r²SCAN and in PBEsol. HSE06 has no fit of its own. It takes r²SCAN's, with the third order multiplied by 1.03, the ratio of the two methods' cubic forces in one shaken supercell.", "The conductivity is the lattice's alone, with three-phonon, four-phonon and natural isotope scattering, and is a mean over directions unless one is named. Relaxation times were summed over a mesh of 343 wavevectors, except in the three lowest branches, which our own script summed over 6,000 distinct ones that crowd towards Γ. There the three- and four-phonon rates are interpolated, with the three-phonon ones near Γ calculated on meshes two and four times as fine. For longer waves than were calculated, both are taken to fall as the square of the frequency. What the full solution of the Boltzmann equation adds to the relaxation times' result was taken from a mesh of 125 wavevectors, and the tunnelling between branches was added."], "known_error": "This method missed our pass mark against measurements at 300 K. For 11 impurities that give few free carriers, r²SCAN's added thermal resistivity is typically off by a factor of 1.6, either way, where the mark was 1.5. The worst three are off by 2.5 to 3, and the conductivity itself typically by 22%. Of 21 pairs of their samples that differ clearly, 15 are in the right order. A twelfth impurity gave no result. No oxide is in that check. The change in the force constants is cut off beyond the nearest atoms, in every method alike. Against r²SCAN's own forces for a frozen sound wave, on ten dopants, that put the bonds' part of the scattering off by about 10% in the middle of the acoustic band, and by a typical factor of 1.5 (2.7 at worst) at the lowest frequencies tested, either way. Against published calculations of 12 defects, r²SCAN's added resistivity is within 40% for nine. For three shallow dopants it's about two to four times smaller than theirs, which we haven't explained."}, "results": {"r²SCAN": {"mean_conductivity_at_300_K_W_per_m_K": {"pure": 12.9, "1e17 per cm³": 12.9, "1e18 per cm³": 12.8, "1e19 per cm³": 12.1, "1e20 per cm³": 8.66, "1e21 per cm³": 4.17}, "defects_per_cm3_that_lower_it_by": {"a tenth": 1.7e+19, "half": 2.9e+20}, "with_1e20_defects_per_cm3": {"fall_at_300_K_percent": 33, "added_thermal_resistivity_at_300_K_m_K_per_kW": 38, "conductivity_at_300_K_with_part_of_the_scattering_W_per_m_K": {"the change of mass alone": 12.3, "the change of the bonds alone": 8.3}, "other_conductivities_W_per_m_K": {"at 200 K": {"pure": 22.4, "with_defects": 12.3}, "at 400 K": {"pure": 9.29, "with_defects": 6.9}, "at 600 K": {"pure": 6.12, "with_defects": 5.04}, "with boundaries that limit free paths to 20 nm, at 300 K": {"pure": 3.85, "with_defects": 3.04}, "with boundaries that limit free paths to 100 nm, at 300 K": {"pure": 6.41, "with_defects": 4.42}, "with boundaries that limit free paths to 1000 nm, at 300 K": {"pure": 10.1, "with_defects": 6.54}}, "below_which_half_of_the_heat_is_carried_by_relaxation_times_at_300_K": {"frequency_THz": {"pure": 1.6}, "free_path_nm": {"pure": 140}}, "mean_scattering_rates_of_phonons_at_300_K_per_ns": {"0.5 THz": {"by_the_defects": 0.19, "by_their_mass_alone": 0.012, "by_their_bonds_alone": 0.18, "in_the_pure_crystal": 4.0}, "1 THz": {"by_the_defects": 3.3, "by_their_mass_alone": 0.18, "by_their_bonds_alone": 3.5, "in_the_pure_crystal": 14}, "1.5 THz": {"by_the_defects": 25, "by_their_mass_alone": 0.85, "by_their_bonds_alone": 33, "in_the_pure_crystal": 30}, "2 THz": {"by_the_defects": 98, "by_their_mass_alone": 2.5, "by_their_bonds_alone": 110, "in_the_pure_crystal": 52}, "3 THz": {"by_the_defects": 130, "by_their_mass_alone": 11, "by_their_bonds_alone": 130, "in_the_pure_crystal": 110}, "4 THz": {"by_the_defects": 130, "by_their_mass_alone": 35, "by_their_bonds_alone": 130, "in_the_pure_crystal": 190}}}, "lowest_resonance": {"frequency_THz": 2.1}, "the_guest's_neighbours": [{"to": "1 O", "distance_Å": 1.39, "stretching_constant_eV_per_Å2": 18.8}, {"to": "2 O", "distance_Å": 1.42, "stretching_constant_eV_per_Å2": 16.2}, {"to": "1 O", "distance_Å": 3.09, "stretching_constant_eV_per_Å2": -0.7}, {"to": "1 O", "distance_Å": 3.11, "stretching_constant_eV_per_Å2": -0.7}, {"to": "1 O", "distance_Å": 3.35, "stretching_constant_eV_per_Å2": -0.7}], "In's_neighbours_in_the_pure_crystal": [{"to": "2 O", "distance_Å": 2.14, "stretching_constant_eV_per_Å2": 6.1}, {"to": "2 O", "distance_Å": 2.21, "stretching_constant_eV_per_Å2": 3.6}, {"to": "2 O", "distance_Å": 2.23, "stretching_constant_eV_per_Å2": 3.3}], "principal_stiffnesses_against_moving_that_atom_alone_eV_per_Å2": {"B": [17.0, 35.9, 39.5], "In in the pure crystal": [12.9, 16.6, 19.3]}}, "HSE06": {"mean_conductivity_at_300_K_W_per_m_K": {"pure": 12.3, "1e17 per cm³": 12.3, "1e18 per cm³": 12.2, "1e19 per cm³": 11.5, "1e20 per cm³": 8.28, "1e21 per cm³": 4.02}, "defects_per_cm3_that_lower_it_by": {"a tenth": 1.7e+19, "half": 2.9e+20}, "with_1e20_defects_per_cm3": {"fall_at_300_K_percent": 33, "added_thermal_resistivity_at_300_K_m_K_per_kW": 39, "conductivity_at_300_K_with_part_of_the_scattering_W_per_m_K": {"the change of mass alone": 11.8, "the change of the bonds alone": 7.92}, "other_conductivities_W_per_m_K": {"at 200 K": {"pure": 21.1, "with_defects": 11.7}, "at 400 K": {"pure": 8.93, "with_defects": 6.63}, "at 600 K": {"pure": 5.99, "with_defects": 4.92}, "with boundaries that limit free paths to 20 nm, at 300 K": {"pure": 3.85, "with_defects": 3.04}, "with boundaries that limit free paths to 100 nm, at 300 K": {"pure": 6.29, "with_defects": 4.34}, "with boundaries that limit free paths to 1000 nm, at 300 K": {"pure": 9.77, "with_defects": 6.31}}, "below_which_half_of_the_heat_is_carried_by_relaxation_times_at_300_K": {"frequency_THz": {"pure": 1.6}, "free_path_nm": {"pure": 130}}, "mean_scattering_rates_of_phonons_at_300_K_per_ns": {"0.5 THz": {"by_the_defects": 0.2, "by_their_mass_alone": 0.012, "by_their_bonds_alone": 0.19, "in_the_pure_crystal": 4.2}, "1 THz": {"by_the_defects": 3.5, "by_their_mass_alone": 0.17, "by_their_bonds_alone": 3.8, "in_the_pure_crystal": 14}, "1.5 THz": {"by_the_defects": 26, "by_their_mass_alone": 0.8, "by_their_bonds_alone": 38, "in_the_pure_crystal": 32}, "2 THz": {"by_the_defects": 100, "by_their_mass_alone": 2.3, "by_their_bonds_alone": 120, "in_the_pure_crystal": 55}, "3 THz": {"by_the_defects": 140, "by_their_mass_alone": 11, "by_their_bonds_alone": 140, "in_the_pure_crystal": 120}, "4 THz": {"by_the_defects": 130, "by_their_mass_alone": 35, "by_their_bonds_alone": 130, "in_the_pure_crystal": 210}}}, "lowest_resonance": {"frequency_THz": 2.1}, "the_guest's_neighbours": [{"to": "1 O", "distance_Å": 1.39, "stretching_constant_eV_per_Å2": 20.4}, {"to": "2 O", "distance_Å": 1.41, "stretching_constant_eV_per_Å2": 17.6}, {"to": "1 O", "distance_Å": 3.09, "stretching_constant_eV_per_Å2": -0.7}, {"to": "1 O", "distance_Å": 3.11, "stretching_constant_eV_per_Å2": -0.7}, {"to": "1 O", "distance_Å": 3.43, "stretching_constant_eV_per_Å2": -0.6}], "In's_neighbours_in_the_pure_crystal": [{"to": "2 O", "distance_Å": 2.13, "stretching_constant_eV_per_Å2": 5.9}, {"to": "2 O", "distance_Å": 2.21, "stretching_constant_eV_per_Å2": 3.4}, {"to": "2 O", "distance_Å": 2.22, "stretching_constant_eV_per_Å2": 3.3}], "principal_stiffnesses_against_moving_that_atom_alone_eV_per_Å2": {"B": [17.7, 38.2, 42.4], "In in the pure crystal": [12.9, 16.7, 19.6]}}, "PBEsol": {"mean_conductivity_at_300_K_W_per_m_K": {"pure": 12.2, "1e17 per cm³": 12.2, "1e18 per cm³": 12.1, "1e19 per cm³": 11.4, "1e20 per cm³": 8.2, "1e21 per cm³": 3.96}, "defects_per_cm3_that_lower_it_by": {"a tenth": 1.7e+19, "half": 2.9e+20}, "with_1e20_defects_per_cm3": {"fall_at_300_K_percent": 33, "added_thermal_resistivity_at_300_K_m_K_per_kW": 40, "conductivity_at_300_K_with_part_of_the_scattering_W_per_m_K": {"the change of mass alone": 11.6, "the change of the bonds alone": 7.85}, "other_conductivities_W_per_m_K": {"at 200 K": {"pure": 21.1, "with_defects": 11.6}, "at 400 K": {"pure": 8.81, "with_defects": 6.53}, "at 600 K": {"pure": 5.85, "with_defects": 4.79}, "with boundaries that limit free paths to 20 nm, at 300 K": {"pure": 3.67, "with_defects": 2.9}, "with boundaries that limit free paths to 100 nm, at 300 K": {"pure": 6.1, "with_defects": 4.2}, "with boundaries that limit free paths to 1000 nm, at 300 K": {"pure": 9.62, "with_defects": 6.19}}, "below_which_half_of_the_heat_is_carried_by_relaxation_times_at_300_K": {"frequency_THz": {"pure": 1.5}, "free_path_nm": {"pure": 130}}, "mean_scattering_rates_of_phonons_at_300_K_per_ns": {"0.5 THz": {"by_the_defects": 0.21, "by_their_mass_alone": 0.014, "by_their_bonds_alone": 0.2, "in_the_pure_crystal": 4.2}, "1 THz": {"by_the_defects": 3.9, "by_their_mass_alone": 0.2, "by_their_bonds_alone": 4.1, "in_the_pure_crystal": 14}, "1.5 THz": {"by_the_defects": 30, "by_their_mass_alone": 0.92, "by_their_bonds_alone": 41, "in_the_pure_crystal": 31}, "2 THz": {"by_the_defects": 100, "by_their_mass_alone": 2.7, "by_their_bonds_alone": 110, "in_the_pure_crystal": 56}, "3 THz": {"by_the_defects": 120, "by_their_mass_alone": 11, "by_their_bonds_alone": 120, "in_the_pure_crystal": 120}, "4 THz": {"by_the_defects": 120, "by_their_mass_alone": 34, "by_their_bonds_alone": 120, "in_the_pure_crystal": 190}}}, "lowest_resonance": {"frequency_THz": 2.0}, "the_guest's_neighbours": [{"to": "1 O", "distance_Å": 1.4, "stretching_constant_eV_per_Å2": 18.7}, {"to": "2 O", "distance_Å": 1.42, "stretching_constant_eV_per_Å2": 16.4}, {"to": "1 O", "distance_Å": 3.07, "stretching_constant_eV_per_Å2": -0.7}, {"to": "1 O", "distance_Å": 3.11, "stretching_constant_eV_per_Å2": -0.6}, {"to": "1 O", "distance_Å": 3.37, "stretching_constant_eV_per_Å2": -0.6}], "In's_neighbours_in_the_pure_crystal": [{"to": "2 O", "distance_Å": 2.14, "stretching_constant_eV_per_Å2": 5.8}, {"to": "2 O", "distance_Å": 2.21, "stretching_constant_eV_per_Å2": 3.5}, {"to": "2 O", "distance_Å": 2.23, "stretching_constant_eV_per_Å2": 3.3}], "principal_stiffnesses_against_moving_that_atom_alone_eV_per_Å2": {"B": [15.2, 35.0, 38.7], "In in the pure crystal": [12.3, 15.7, 18.3]}}}, "agreement": "At 300 K, 1e20 of these defects per cm³ lower the mean conductivity by 33% in r²SCAN, 33% in HSE06 and 33% in PBEsol. So the methods agree closely on the added resistivity, whose largest value is 1.06 times the smallest. Beside that of the In that it replaces, the guest's mean stiffness is 89% higher in r²SCAN, 100% higher in HSE06 and 92% higher in PBEsol. In every method the change of the bonds alone scatters more than that of mass. The lowest resonance is at 2.1 THz in r²SCAN, 2.1 THz in HSE06 and 2.0 THz in PBEsol.", "structure": {"host": {"cell_in_Å": {"r²SCAN": {"a": 10.176}, "HSE06": {"a": 10.151}, "PBEsol": {"a": 10.17}}, "sites_in_r²SCAN": [["In", "8a", 0.0, 0.0, 0.0], ["In", "24d", 0.2838, 0.0, 0.25], ["O", "48e", 0.0954, 0.1402, 0.6321]], "starting_structure": "a measured one from the Crystallography Open Database"}, "the_guest's_place_in_r²SCAN_as_fractions_of_the_cell": [0.203, 0.957, 0.295], "nearby_atoms_in_r²SCAN_in_Å_from_the_guest_with_x_along_a_and_y_in_the_plane_of_a_and_b": [["B", 0.0, 0.0, 0.0], ["O", 0.97, -0.72, 0.7], ["O", -0.62, 1.13, 0.6], ["O", -0.59, -0.47, -1.2], ["In", -2.1, 0.42, 2.16], ["In", -2.1, -2.14, -0.76], ["O", 2.16, 2.03, 0.88], ["O", 2.21, -1.15, -1.86], ["In", 0.41, -2.41, 2.05], ["O", -3.05, -1.0, 0.78], ["O", -0.65, -0.91, 3.11], ["O", 1.72, 1.9, -2.16], ["In", 0.53, 2.59, 2.06], ["In", 0.55, -1.75, -2.94], ["O", -1.14, -3.27, 0.76], ["In", -2.03, 0.47, -2.95], ["In", -2.05, 2.98, -0.13], ["In", 2.99, -2.08, -0.22]]}, "notes": {"on all the methods": ["These values are for this defect alone, spread at random, with no clusters or precipitates. The higher concentrations may be far more than the crystal can dissolve.", "In r²SCAN the guest has moved 1.0 Å off the site of the In that it replaces, so it isn't a plain substitution, and is more like an interstitial beside a vacancy.", "Spin–orbit coupling is left out.", "In r²SCAN, the added resistivity at 1e20 per cm³ changes by 3.5% without the finest mesh of wavevectors, by relaxation times, and by 1.8% if the second neighbours' own force constants come from the strain alone.", "The pure crystal's own force constants and scattering rates were calculated once beforehand, in 3,267 core-hours, which the runs below leave out."]}, "run_times": ["r²SCAN relaxation in VASP (80 atoms): 1,444 s on 16 vCPUs (AMD EPYC).", "r²SCAN force constants in VASP, 7 runs (80 atoms): 752 to 2,858 s each on 16 vCPUs (AMD EPYC, Intel Xeon).", "the change in the force constants, and the supercell's stability, 8 runs: 2 to 3 s each on 4 vCPUs (AMD EPYC, Intel Xeon).", "r²SCAN relaxation in VASP, 2 runs (160 atoms): 482 to 1,708 s each on 32 vCPUs (AMD EPYC, Intel Xeon).", "r²SCAN force constants in VASP, 13 runs (160 atoms): 1,537 to 5,062 s each on 32 vCPUs (AMD EPYC, Intel Xeon).", "the T-matrix, and the Boltzmann equation in phono3py, 3 runs: 249 to 470 s each on 16 vCPUs (AMD EPYC, Intel Xeon).", "the scattering's phase shifts, for any resonances, 3 runs: 70 to 89 s each on 16 vCPUs (AMD EPYC, Intel Xeon).", "HSE06 relaxation in VASP (80 atoms): 1,072 s on 32 vCPUs (Intel Xeon).", "HSE06 force constants in VASP, 13 runs (80 atoms): 1,521 to 2,318 s each on 32 vCPUs (AMD EPYC, Intel Xeon).", "PBEsol relaxation in VASP (80 atoms): 184 s on 16 vCPUs (AMD EPYC).", "PBEsol force constants in VASP, 2 runs (80 atoms): 2,288 to 2,403 s each on 16 vCPUs (AMD EPYC, Intel Xeon)."]}